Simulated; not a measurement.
{"formula": "Dy2O3", "space_group": "Ia-3", "property": "barrier to an ion's migration", "of": {"ion": "Dy", "charge": 3, "mechanism": "vacancy", "path": "the easiest"}, "method": {"name": "r²SCAN in a supercell, on paths from nudged elastic bands in the learned potential PET-OMat", "program": "Our DFT code, with UPET 0.3.1 and ASE 3.30 for the paths"}, "notes": ["The barrier is the least energy, above the lowest form of one isolated vacancy, at which the hops that were found join into an endless path. The energy to make the vacancy, its binding to other defects, and zero-point motion are left out.", "The potential's own values come from structures that the learned potential PET-OMat relaxed and DFT didn't. The potential was trained on PBE, and has no notion of charge.", "The limiting hop is that of DFT's path, and needn't be the one that sets the potential's own barrier.", "Within one search, any second potential only recalculates the energies, with no atom moved, and its figures aren't given here.", "An element's sites are numbered in the order in which the structure lists them.", "The search follows a limited number of forms and hops, and can miss a lower path.", "Fixed settings of the search for hops, unless a run says otherwise: BFGS relaxes the defect's forms to 0.015 eV/Å or for 150 steps, whichever comes first. A band starts with 5 to 9 images between its ends, and has springs of 1 eV/Å² and the improved tangent. FIRE moves it to 0.3 eV/Å or for 25 steps, and then, with its top image climbing and looser limits for the others, to 0.04 eV/Å or for 80 steps. A band that passes a resting place is split there. A top image that hasn't settled is then moved on its own, by BFGS. A hop is given up if its ends relax to other places, if over 0.12 eV/Å is left on its top image, or if an atom jumps over 2.2 Å between images. In a larger cell BFGS relaxes each form and saddle to 0.01 eV/Å or for 110 steps, with a saddle kept from moving along its band. Any band still running 120 minutes into the search is stopped, and so is any relaxation at 180 minutes.", "Fixed settings of DFT's correction of a hop: it takes up to 10 quasi-Newton steps, which start from the potential's force constants and move no atom over 0.2 Å. They end once the next is predicted to change the energy by under 0.02 eV, or 0.06 after the last that is allowed, and that change is added. A saddle whose first forces reach 0.15 eV/Å (rms) is also tested by a step off it, if any step is left.", "The remaining notes are on the crystal's structure and ground state.", "Dy is calculated as trivalent, with its 4f electrons held in the core, so their moment and levels are left out. Its PAW file is pslibrary's, regenerated with an added f projector that was set by agreement with VASP.", "The gap in r²SCAN is usually too narrow, but the 4f levels that are left out, above all Pr's and Tb's, can really lie inside a wide gap, and make the real one narrower still."], "caution": "Some of these results are doubtful; see the notes after them.", "structure": {"cell": {"a": 10.598}, "sites": [["Dy", "8a", 0, 0, 0], ["Dy", "24d", 0.2825, 0, 0.25], ["O", "48e", 0.0986, 0.141, 0.6295]], "relaxed_in": "r²SCAN", "starting_structure": "a calculated one from the Materials Project"}, "values": {"barrier_eV": 2.55, "path_crosses_the_crystal": "in all three directions", "hops_calculated_in_DFT": [{"between": "Dy1 and Dy2", "length_Å": 4.0, "saddle_above_the_lowest_form_eV": 2.55}, {"between": "Dy2 and Dy2", "length_Å": 4.01, "saddle_above_the_lowest_form_eV": 2.67}], "energy_above_the_lowest_form_eV": {"Dy1": 0.0, "Dy2": 0.25}, "neighbours_of_the_moving_ion": {"at_the_limiting_saddle": "3 O at 2.01 to 2.19 Å", "nearest_other_atom_there": "O at 2.81 Å", "nearest_O_there_had_they_not_moved": "1.76 to 2.23 Å", "nearest_O_when_it_is_on_its_lattice_site": "6 at 2.25 to 2.33 Å"}, "by_the_learned_potential_alone": {"barrier_without_size_correction_eV": null, "energies_along_the_limiting_hop_without_size_correction_eV": [0.0, 0.56, 1.81, 2.43, 1.95, 2.06, 1.45, 0.43, 0.06], "limiting_hop_bows_by_Å": 0.7}}, "ground_state": {"method": "r²SCAN", "program": "our DFT code", "energy_above_hull_meV_per_atom": 0, "magnetic_order_without_4f_moments": "none"}, "notes_on_the_results": {"notes": ["The supercell has 80 atoms and repeats every 10.6 Å, with the crystal's lattice held. The vacancy is made by removing Dy³⁺, against a uniform background charge, so no polaron goes with it. A real vacancy may take a lower charge than that.", "As the potential relaxes it in this supercell, without DFT, the vacancy is lowest at Dy1. It is 0.06 eV higher at Dy2.", "The barrier isn't corrected for the strain between the defect and its periodic copies, which is often worth 0.1 eV. The potential's correction, from a cell of 320 atoms (18.4 Å), wasn't applied, since its energies, on structures that it relaxed and DFT didn't, shift there against each other by up to 0.30 eV, which is more than strain would explain, so the cell's size may matter more than usual. By a sum over point charges, the charge's interaction with its copies makes the barrier too high by about 1.3 eV divided by the static permittivity, which wasn't calculated.", "In the potential, and before any correction for the cell's size, the limiting hop has a resting place on the way, 0.48 eV below the saddle.", "On the potential's vacancy and saddle, r²SCAN found forces of 0.55 eV/Å (rms). Relaxing them in r²SCAN moved atoms by up to 0.09 Å. That took 3 steps for the vacancy and 8 steps for the saddle.", "The potential's own barrier has no value, since the vacancy's forms shift against each other by 0.16 eV between supercells of 80 and 320 atoms. Taken as they stand, its energies give 2.40 eV in this supercell.", "The remaining notes are on the crystal's structure and ground state.", "Only estimates put some other structures of this formula higher, so one may still be lower. They rest partly on a stored DFT result in VASP's r²SCAN+rVV10, shifted by a fit to the scale of our DFT code's r²SCAN, and partly on a structure that a learned potential relaxed, and DFT didn't."]}, "run_times": {"this_property": ["The learned potential PET-OMat, relaxations and nudged elastic bands for a vacancy's hops (79 atoms, at least 4 paths, minima and saddles relaxed again with 319 atoms): 5.2 min on 16 vCPUs (AMD EPYC).", "The learned potential PET-OMat, finite-difference Hessian to precondition DFT's steps, 4 runs (79 atoms): 41 to 71 s each on 4 vCPUs, summing to 3.9 min.", "Our DFT code, r²SCAN single point, 28 runs (79 atoms, 1 k-point, charged cell): 17 to 32 s each on 4 vCPUs, summing to 11 min.", "Together these used 2.4 vCPU-hours."]}}